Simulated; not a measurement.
{"formula": "Ag3PS4", "space_group": "Pmn2_1", "property": "Bader charges", "method": {"name": "r²SCAN, with Bader's analysis of the density", "program": "our DFT code", "known_error": "In our tests on over 100 crystals, our DFT code's and VASP's mean charges of an element differed by 0.01 e in the median, and by about 0.3 e at most, in perchlorates, where our DFT code's match a calculation with all the electrons."}, "notes": ["A Bader charge is not an oxidation state: in a salt it's usually smaller, and in an alloy it also counts how the atoms share the space.", "Our own script averages the atoms' charges, and gives any maximum of the density on a bond between two like atoms of a non-metal or metalloid to those atoms.", "The remaining notes are on the crystal's structure and ground state.", "r²SCAN puts Cu's and Ag's filled d levels too high, so such a compound's gap is typically 0.6 to 1.1 eV too narrow, and can close."], "structure": {"cell": {"a": 7.638, "b": 6.907, "c": 6.51}, "sites": [["Ag", "2a", 0, 0.1479, 0], ["Ag", "4b", 0.2234, 0.2996, 0.4452], ["P", "2a", 0, 0.8054, 0.4688], ["S", "2a", 0, 0.0763, 0.6011], ["S", "2a", 0, 0.8084, 0.1543], ["S", "4b", 0.2202, 0.6568, 0.567]], "relaxed_in": "r²SCAN", "starting_structure": "a measured one from the Crystallography Open Database"}, "values": {"mean_charges_e": {"Ag": 0.46, "P": 1.47, "S": -0.72}, "mean_basin_volumes_Å3": {"Ag": 21.4, "P": 10.8, "S": 24.2}}, "ground_state": {"method": "r²SCAN", "program": "our DFT code", "energy_above_hull_meV_per_atom": 0, "magnetic_order": "none"}, "run_times": {"this_property": ["Our DFT code, r²SCAN single point with Bader charges (16 atoms, 120 k-points): 37 s on 4 vCPUs (AMD EPYC)."]}}